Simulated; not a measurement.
{"formula": "RbCuH2F8", "space_group": "C2/m", "property": "Bader charges", "method": {"name": "r²SCAN, with Bader's analysis of the density", "program": "our DFT code", "known_error": "In our tests on over 100 crystals, our DFT code's and VASP's mean charges of an element differed by 0.01 e in the median, and by about 0.3 e at most, in perchlorates, where our DFT code's match a calculation with all the electrons."}, "notes": ["Sites are numbered by element in the order of the structure's list, and are given only where an element's atoms differ by 0.05 e or more.", "A Bader charge is not an oxidation state: in a salt it's usually smaller, and in an alloy it also counts how the atoms share the space.", "Our own script averages the atoms' charges, and gives any maximum of the density on a bond between two like atoms of a non-metal or metalloid to those atoms.", "The remaining notes are on the crystal's structure and ground state.", "In our tests on oxides and fluorides of Cu or Ag that is beyond divalent, the gap in r²SCAN was typically 45 to 65% narrower than HSE06's, which may itself be too wide."], "values": {"mean_charges_e": {"Rb": 0.94, "Cu": 1.92, "H": 0.75, "F": -0.55}, "charges_of_unlike_sites_e": {"F1": -0.48, "F2": -0.77, "F3": -0.47}, "mean_basin_volumes_Å3": {"Rb": 26.4, "Cu": 5.8, "H": 1.0, "F": 15.4}}, "structure": {"cell": {"a": 8.447, "b": 5.267, "c": 7.757, "beta": 102.82}, "sites": [["Rb", "2a", 0, 0, 0], ["Cu", "2c", 0, 0, 0.5], ["H", "4i", 0.2895, 0, 0.7547], ["F", "4i", 0.2143, 0, 0.5487], ["F", "4i", 0.3222, 0, 0.8807], ["F", "8j", -0.0041, 0.2337, 0.337]], "relaxed_in": "r²SCAN", "starting_structure": "a calculated one from the Alexandria database"}, "ground_state": {"method": "r²SCAN", "program": "our DFT code", "energy_above_hull_meV_per_atom": 54, "magnetic_order": "none"}, "notes_on_the_results": {"notes": ["The basins leave out 6% of the cell, where the density is under 0.001 electrons per bohr³."]}, "run_times": {"this_property": ["Our DFT code, r²SCAN single point with Bader charges (12 atoms, 240 k-points): 23 s on 4 vCPUs (Intel Xeon)."]}}